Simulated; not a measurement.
{"film": "amorphous In–Ga oxide (In:Ga = 3:1)", "defect": "one added H", "series": "Added H atoms in amorphous In–Ga oxide (In:Ga = 3:1), from site to site", "method": "Plane-wave PAW DFT in our DFT code, at the one k-point (¼, ¼, ¼) and at the film's own fixed lattice. r²SCAN found the structures, with the middle of a smooth cutoff at 330 eV in the searches and then at 540 eV. HSE06, DD-PBE0 and HISS are single points at those structures, at 510 eV. DD-PBE0 has 1/ε∞ = 0.255 of exact exchange, by the film's calculated ε∞, and HISS is a double range-separated hybrid. An even number of electrons was relaxed without spin, and then tested for a lower magnetic state in r²SCAN, but in the hybrids only at saddles with a narrow gap. \"HSE06, relaxed\" is no single point, but has each structure converged again in HSE06. At each charge DFT relaxed starting structures about the site, and for a full shell that stayed there a learned potential proposed more. The lowest form at the site was taken, which needn't be the lowest in the cell. Where hops were searched, it then settled, step by step, into any lower minimum that it reaches with its electrons kept, either over less than 0.2 eV or, if that minimum is no hop away, by a way no higher than its lowest hop. Values are for the settled form unless they say otherwise. H was searched throughout one sphere, of radius 3.5 Å about an O, so its forms lie at different places. At +1 it's a hydroxyl. At −1 it was searched as H⁻ on metal, and separately as a hydroxyl beside two electrons that metals trap within 4.2 Å of the H, and a level takes the lower of those in each method unless it says otherwise. That second search mostly began by drawing two metals together as the O between them made way. It had no learned potential, hops or settling, so how fast its form arises is unknown, and charge 0 wasn't started from it. A formation energy has the Fermi level at the conduction edge, counts O from ½O₂ and H from ½H₂ at rest, and has Kumagai and Oba's correction for a charge's images. A level (q/q′) is the Fermi level at which those charges tie. Levels are counted from the same method's conduction edge in the perfect cell, with its atoms at rest, so a negative one is in the gap and a positive one in the band. That edge is at Γ, from a 2×2×2 mesh. Electrons that spread over more than a quarter of the atoms are the band's, and give no value. Atoms' shares and charges, lengths and harmonic wavenumbers are r²SCAN's. A free energy adds the ideal gas and three modes for each atom that comes or goes, and no other change in the film's vibrations or edges. To see whether the glass itself had relaxed, each full shell's form was undone, with any missing O put back in the best of up to 25 holes. A form one hop away wasn't, and may include such a gain. It's the end of one of the lowest few hops, and others may end lower. In, Ga and Zn count as bonded to O within 2.65, 2.35 and 2.5 Å, and to H within 2.45, 2.2 and 2.25. A bond to O is broken or made if it passes that by 0.15 Å on both sides. Coordinates are in Å from the O, the vacant site, the H or the middle of two H.", "film's_making": "The film is modelled by 8 cubic, periodic and stoichiometric cells of 180 atoms, with no surface and no hydrogen of their own. A learned potential cooled each from a melt, at 10 K/ps from 1,900 to 700 K, at no pressure. r²SCAN relaxed the cells to zero pressure, though a cube keeps a shear stress of about 1 GPa, and aged them: it put a vacancy (neutral, and +2) or a proton at each O, or a hydride beside each metal atom, relaxed, undid that and relaxed again, and kept any form that was over 0.04 eV lower with no O–O or metal–metal bond. A wider search can still find lower ones. A sputtered or ALD film isn't made so, and its structure may differ.", "known_errors": "At 34 sites r²SCAN's search was repeated with twice the effort and another seed. Of their 60 forms, 49 kept their energy within 0.05 eV. Seven came out lower, by up to 0.4 eV (about 30% of r²SCAN's gap), and four higher, by up to 0.75. Forms in five compositions were relaxed again in cells eight times as large, in r²SCAN at the lower cutoff and with no new search. Some bare vacancies then gave their electrons to the band, and fell by 0.4 to 1.5 eV (30% of r²SCAN's gap or more), so the small cell can hold forms that a film wouldn't. They were all three neutral ones whose filled level lay within 0.3 eV of the conduction edge, three of 13 from there to 0.7, and seven of nine at +1 within 0.6, but none of 13 deeper forms. With electrons kept at the defect, 39 levels moved by 0.05 eV (root mean square; 4% of that gap), and 81 formation energies by 0.06, but 20 others, in which more than five atoms move over 0.5 Å, by 0.18 (15%). At the same structures, 16 r²SCAN levels differed in VASP by 0.04 eV, and 40 formation energies by 0.07 (root mean squares; 3 and 5% of the gap). From each method's conduction edge, 29 levels lay on average 0.57 eV higher in r²SCAN than in the RPA with G₀W₀'s edge, and 0.40 higher in HSE06 (19 and 14% of G₀W₀'s gap). DD-PBE0's and HISS's differed from the RPA's by 2 and 5% of it (root mean squares), though their gaps are 17% wider. Those tests were made before the hydroxyl was searched at −1. With about twice the starts its energy stayed within 0.05 eV at 17 of 24 sites, fell at six, by up to 0.3 eV (about 25% of r²SCAN's gap), and rose at one, by 0.4. A site then also starts from the whole cell's other minima, which lowered about one in eight, by a median of 0.3 eV and up to 1.2. Others may be missed by as much. In cells eight times as large, 20 forms with two electrons trapped beside one H were relaxed again too. Five of the nine whose filled level lay over r²SCAN's conduction edge or within 0.3 eV of it gave them to the band, but none of 11 deeper ones. With their electrons kept, their levels moved by 0.05 eV (root mean square; 3% of r²SCAN's gap). With the hydroxyl, 13 r²SCAN levels differed in VASP by 0.02 eV (2% of the gap), and 11 lay on average 0.57 eV over the RPA's, HSE06's 0.36 over, DD-PBE0's 0.04 under and HISS's 0.06 over (19, 12, 1 and 2% of G₀W₀'s gap). The correction for images puts its whole charge at the H, which by a model of two point charges lowers its level by about 0.02 eV.", "lab_check": "We found no measured thermodynamic level or formation energy of this defect in an amorphous film, so those and their trends with composition are unchecked. r²SCAN and HSE06 make H a shallow donor in crystalline ZnO, In₂O₃ and β-Ga₂O₃, as H or muonium is observed to be, while DD-PBE0 and HISS put its (+1/−1) level 0.3 eV under β-Ga₂O₃'s conduction edge. In dense amorphous InGaZnO₄ each method makes the lowest H⁺ stabler than the lowest H⁻ up to the conduction edge, in all eight cells, and in HSE06 no neutral atom was stable at any of 58 sites, as measured carriers and muons imply. A hydroxyl beside two trapped electrons, which was searched after that check, is stabler than the cell's lowest H⁺ at the edge in one of them in DD-PBE0 and HISS, and in none in r²SCAN or HSE06. With no bar set, H⁻'s filled level there (at the 50 or so sites where it stood out from the valence band) was on average 27% shallower in HSE06 than a measured state that grows with H but may be OH's, and 3 to 6% deeper in HISS and DD-PBE0. Five of hydrogen's harmonic wavenumbers in crystalline ZnO and In₂O₃ were 5.3% from measured ones in r²SCAN (root mean square, with the stretches' anharmonicity taken out), which just misses our bar of 5%. HSE06's gap of amorphous InGaZnO₄ is 21% under measured ones, and DD-PBE0's and HISS's are 8 to 9% over.", "cell": {"atoms": "In54 Ga18 O108", "side_Å": 13.35, "film's_density_g/cm³": 6.51}, "site": "cell 3, site 130, an O that was chosen at random, apart from its cell's others", "cell's_gap_eV": {"r²SCAN": 1.28, "HSE06": 2.26, "DD-PBE0": 3.0, "HISS": 3.2, "HSE06, relaxed": 2.31}, "calculated_static_permittivity_in_the_correction": 15.0, "charges": [{"charge": "+1", "starting_structures": "53, of which 11 went to another place or bonding", "hydrogen_is": "a hydroxyl", "hydrogen": [{"nearest_O_Å": 0.98, "next_O_Å": 2.12, "between_those_O_Å": 3.07, "nearest_O's_metals": "Ga at 1.93 Å (4 O), In at 2.23 Å (6 O)", "Bader_charge_e": 0.62}], "from_the_chosen_site_Å": 2.97, "film's_change": {"furthest_move": "O by 0.42 Å"}, "atoms_within_3.5_Å_xyz": "H 0.00 0.00 0.00; O 0.53 0.63 0.53; O -1.46 -1.43 -0.59; Ga 2.45 0.49 0.37; In -0.50 1.14 2.44; O 1.12 1.84 -1.94; O 0.63 -1.16 -2.61; O -2.39 0.70 1.57; Ga -0.65 -2.87 0.18; O 1.16 -2.88 0.03; Ga 0.34 0.59 -3.09; In 0.31 3.11 -0.57; O 3.31 -0.76 -0.62; In -3.22 -1.09 0.66; O -0.82 3.13 1.28", "H's_wavenumbers_cm⁻¹": [3473, 1007, 751], "formation_energy_eV": {"r²SCAN": -1.23, "HSE06": -1.07, "DD-PBE0": -0.75, "HISS": -0.69, "HSE06, relaxed": -1.03}, "of_which_the_images'_correction_in_r²SCAN_eV": 0.11, "to_add_for_a_free_energy_eV": {"for its H, against 0.05 bar of H₂": {"100 °C": 0.44, "250 °C": 0.56}}}, {"charge": "0", "starting_structures": "2, of which 2 gave electrons to the conduction band", "no_form": "r²SCAN found none here, and the hybrids weren't tried."}, {"charge": "−1", "searched_as": "H⁻ on metal", "starting_structures": "45, of which 3 went to another place or bonding and 9 gave electrons to the conduction band", "hydrogen_is": "H on metal", "hydrogen": [{"nearest_O_Å": 2.335, "its_metals": "In at 1.84 Å (6 O), In at 2.00 Å (5 O)", "Bader_charge_e": -0.44}], "from_the_chosen_site_Å": 2.36, "film's_change": {"furthest_move": "O by 0.48 Å"}, "atoms_within_3.5_Å_xyz": "H 0.00 0.00 0.00; In 0.20 1.82 0.24; In 0.43 -1.32 1.44; O -0.70 -2.23 -0.09; O 1.21 0.54 2.11; O -2.00 1.58 -0.49; O 1.27 1.90 -1.62; Ga -0.06 -2.13 -1.88; O -0.92 -0.77 -2.71; In -2.60 -0.27 -1.48; O 2.63 -1.98 0.72; O -0.67 2.66 2.08; O 3.36 0.80 -0.01; O 1.76 -2.15 -2.08", "H's_wavenumbers_cm⁻¹": [1489, 1006, 485], "highest_filled_Kohn–Sham_level_with_over_8%_on_H,_where_near_or_over_the_valence_edge_eV": {"r²SCAN": -0.89, "HSE06": -1.67, "DD-PBE0": -2.4, "HISS": -2.44, "HSE06, relaxed": -1.77}, "formation_energy_eV": {"r²SCAN": 1.59, "HSE06": 1.42, "DD-PBE0": 1.09, "HISS": 0.95, "HSE06, relaxed": 1.39}, "of_which_the_images'_correction_in_r²SCAN_eV": 0.1, "to_add_for_a_free_energy_eV": {"for its H, against 0.05 bar of H₂": {"100 °C": 0.3, "250 °C": 0.42}}}, {"charge": "−1", "searched_as": "a hydroxyl beside two trapped electrons", "starting_structures": "99, of which 76 gave electrons to the conduction band, 6 went to another place or bonding and 1 trapped their charge elsewhere in the film", "no_form": "Its form gave its electrons to the conduction band at the full cutoff."}], "level_(+1/−1)_from_the_conduction_edge_eV": {"r²SCAN": 1.41, "HSE06": 1.24, "DD-PBE0": 0.92, "HISS": 0.82, "HSE06, relaxed": 1.21}, "stable_charge_at_the_conduction_edge,_before_any_hop": {"r²SCAN": "+1", "HSE06": "+1", "DD-PBE0": "+1", "HISS": "+1", "HSE06, relaxed": "+1"}, "those_methods_agree_on_it": true, "note_on_the_runs": "A run of rough relaxations has up to four, with the time of all and the steps of the longest.", "run_times": ["rough r²SCAN relaxations of a search, in our DFT code, 29 runs (180 to 181 atoms): 38 to 456 s each on 8 vCPUs (AMD EPYC, Intel Xeon).", "relaxations with a learned potential, and not DFT, 2 runs (181 atoms): 7 to 9 s each on one shared H100.", "r²SCAN relaxation and single point, in our DFT code, 4 runs (180 to 181 atoms): 313 to 866 s each on 8 vCPUs (AMD EPYC, Intel Xeon).", "single points in HSE06, DD-PBE0, HISS, with the search for lower states, in our DFT code, 3 runs (181 atoms): 41 to 59 s each on one H100.", "HSE06 relaxation and single point, in our DFT code, 3 runs (181 atoms): 23 to 26 s each on one H100.", "r²SCAN force constants by finite differences, in our DFT code, 3 runs (181 atoms): 178 to 607 s each on 8 vCPUs (AMD EPYC, Intel Xeon).", "rough r²SCAN relaxations of a search, in our DFT code, 29 runs (180 to 181 atoms): 156 to 2,410 s each on 4 vCPUs (AMD EPYC, Intel Xeon).", "the molecule H₂ in each method, in our DFT code (2 atoms): 44 s on one H200.", "single points in HSE06, DD-PBE0, HISS, with the search for lower states, in our DFT code (180 atoms): 824 s on 16 vCPUs (AMD EPYC).", "HSE06 relaxation and single point, in our DFT code (180 atoms): 433 s on 16 vCPUs (AMD EPYC).", "single points in r²SCAN, HSE06, DD-PBE0, HISS, with the search for lower states, in our DFT code (180 atoms): 4,662 s on 32 vCPUs (Intel Xeon).", "single points in HSE06, with the search for lower states, in our DFT code (180 atoms): 46 s on one H100."]}